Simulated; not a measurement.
{"formula": "CaMg6NiO8", "space_group": "P4/mmm", "property": "band gap and magnetic moments under pressure", "method": {"name": "r²SCAN+U (U = 2.4 eV on Ni), from cells of slightly less and more volume with the shape and atoms relaxed, at 0 K", "program": "dft", "known_error": "In our tests of r²SCAN on nine mostly stiff crystals without moments, the gap's dE/d ln V was on average 1.0 eV from the measured one and its dE/dP 7 meV per GPa, though a soft crystal's error per GPa can be many times that, and those tests say nothing of a magnet's slopes."}, "notes": ["The remaining notes are on the crystal's structure and ground state.", "In our tests on oxides of divalent Mn or Ni, the gap in r²SCAN with a U was mostly too narrow, by up to 1.8 eV.", "r²SCAN+U can choose the wrong magnetic order, or give one to a crystal that really has none."], "values": {"gap_slope_with_pressure_meV_per_GPa": 6.9, "gap_slope_with_log_volume_eV": -1.1, "least_direct_gap_slope_with_log_volume_eV": null, "log_moment_slope_with_log_volume": 0.05, "hydrostatic_bulk_modulus_GPa": 159}, "structure": {"cell": {"a": 4.32, "c": 8.532}, "sites": [["Ca", "1a", 0, 0, 0], ["Mg", "1c", 0.5, 0.5, 0], ["Mg", "1d", 0.5, 0.5, 0.5], ["Mg", "4i", 0, 0.5, 0.2575], ["Ni", "1b", 0, 0, 0.5], ["O", "2e", 0, 0.5, 0.5], ["O", "2f", 0, 0.5, 0], ["O", "2g", 0, 0, 0.2642], ["O", "2h", 0.5, 0.5, 0.2513]], "relaxed_in": "r²SCAN+U (U = 2.4 eV on Ni)", "starting_structure": "a calculated one from the Materials Project"}, "ground_state": {"method": "r²SCAN+U", "program": "dft", "energy_above_hull_meV_per_atom": 79, "band_gap_eV": 3.86, "magnetic_order": "antiferromagnetic"}, "notes_on_the_results": {"notes": ["With 2% less and more volume (steps of 0.02 in ln V), and the shape and atoms relaxed, in the same magnetic order, the pressure changes by +3.31 and −3.04 GPa, which is a bulk modulus of 159 GPa. Each 1% of volume changes a by 0.34% and c by 0.31%.", "The r²SCAN+U gap changes by +21 meV when squeezed and by −23 meV when stretched, so dE/d ln V is −1.10 eV and dE/dP is 6.9 meV per GPa.", "The least direct gap is given no slope, since the cell folds the bands of a smaller one.", "The integral of the spin density's size, which is 0.12 μB per atom, changes by −0.10% when squeezed and by +0.09% when stretched, so d ln m/d ln V is 0.05."]}, "run_times": {"this_property": ["r²SCAN+U relaxation in a fixed cell, 5 runs (32 atoms, 147 k-points, spin-polarised): from 14 s (3 steps) to 27 s (4 steps) on 16 vCPUs, summing to 1.8 min.", "r²SCAN+U single point with band energies, 3 runs (32 atoms, 147 k-points, bands at 33 k-points, spin-polarised): 16 to 52 s each on 16 vCPUs, summing to 86 s.", "Together these used 51 vCPU-minutes."]}}